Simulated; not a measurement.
{"formula": "Li3CeBr6", "space_group": "C2", "property": "band gap", "method": {"name": "HSE06, without phonons or spin–orbit coupling", "program": "dft", "known_error": "We have no test on such magnets, and in our tests on 44 magnetic insulators of 3d metals HSE06 missed the measured gap by 0.7 eV on average."}, "notes": ["Coordinates of k are in the reciprocal axes of the conventional cell.", "The remaining notes are on the crystal's structure and ground state.", "r²SCAN+U can choose the wrong magnetic order, or give one to a crystal that really has none."], "caution": "The crystal's structure or ground state is in some doubt; see the notes after the results.", "structure": {"cell": {"a": 7.029, "b": 12.281, "c": 6.907, "beta": 110.59}, "sites": [["Li", "2a", 0, 0, 0], ["Li", "2a", 0, 0.3451, 0], ["Li", "2b", 0, 0.5012, 0.5], ["Ce", "2a", 0, 0.6696, 0], ["Br", "4c", 0.2408, 0.4948, 0.2558], ["Br", "4c", 0.2393, 0.1565, 0.2458], ["Br", "4c", 0.2396, 0.3451, 0.7663]], "relaxed_in": "r²SCAN+U (U = 1 eV on Ce)", "starting_structure": "a calculated one, made by putting other elements into a structure from the Materials Project or the Crystallography Open Database and relaxing it with the learned potential PET-OMat"}, "values": {"band_gap_eV": 4.8, "gap_type": "direct", "valence_top_at": "zone-boundary point k = (0.5, 0.5, −0.5)", "conduction_bottom_at": "zone-boundary point k = (0.5, 0.5, −0.5)", "least_direct_gap_eV": 4.8, "sizes_of_the_largest_moments_within_atomic_spheres_μB": {"Ce": 0.99}}, "ground_state": {"method": "r²SCAN+U", "program": "dft", "energy_above_hull_meV_per_atom": 34, "band_gap_eV": 2.13, "magnetic_order": "ferromagnetic", "kind_of_order_is_decided_in_this_method": false}, "notes_on_the_results": {"notes": ["Both edges belong to the majority spin.", "The valence bands are as high at the zone-boundary point k = (0, 1, 0), to within 0.01 eV.", "The remaining notes are on the crystal's structure and ground state.", "The magnetic order is undecided, since the lowest states are too close to rank with confidence."]}, "run_times": {"this_property": ["HSE06 single point with band energies (10 atoms, 3×3×3 k-mesh, bands at 5 k-points, spin-polarised): 2.8 min on 16 vCPUs (Intel Xeon)."]}}